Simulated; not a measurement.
{"formula": "TiNiB3", "space_group": "Cmcm", "property": "magnetic moments under pressure", "method": {"name": "r²SCAN, from cells of slightly less and more volume with the shape and atoms relaxed, at 0 K", "program": "dft", "known_error": "In our tests of r²SCAN on three strongly magnetic metals, the net moment's fall with pressure was within 12% of the measured one in two of them, but three times too small in YFe₂, and in 29 crystals whose d ln m/d ln V was 1 or more, another meta-GGA found no magnetic order in half, and typically differed by a factor of two in the rest."}, "caution": "The crystal's structure or ground state is in some doubt; see the notes after the results.", "values": {"log_moment_slope_with_log_volume": 2.26, "hydrostatic_bulk_modulus_GPa": 257}, "structure": {"cell": {"a": 3.148, "b": 17.602, "c": 3}, "sites": [["Ti", "4c", 0, 0.0757, 0.25], ["Ni", "4c", 0, 0.7934, 0.25], ["B", "4c", 0, 0.3751, 0.25], ["B", "4c", 0, 0.475, 0.25], ["B", "4c", 0, 0.6767, 0.25]], "relaxed_in": "r²SCAN", "starting_structure": "a calculated one from the Alexandria database"}, "ground_state": {"method": "r²SCAN", "program": "dft", "energy_above_hull_meV_per_atom": 46, "magnetic_order": "ferromagnetic", "kind_of_order_is_decided_in_this_method": false}, "notes_on_the_results": {"notes": ["With 2% less and more volume (steps of 0.02 in ln V), and the shape and atoms relaxed, in the same magnetic order, the pressure changes by +5.35 and −4.93 GPa, which is a bulk modulus of 257 GPa. Each 1% of volume changes a by 0.42%, b by 0.28% and c by 0.30%.", "The integral of the spin density's size, which is 0.07 μB per atom, changes by −4.40% when squeezed and by +4.63% when stretched, so d ln m/d ln V is 2.26. The net moment changes by −0.013 and +0.014 μB per formula unit.", "The remaining notes are on the crystal's structure and ground state.", "The magnetic order is undecided, since the lowest states are too close to rank with confidence. DFT often gives a metal weak moments that the real one lacks, so this one's may not be real."]}, "run_times": {"this_property": ["r²SCAN relaxation in a fixed cell, 6 runs (10 atoms, 1,056 k-points, spin-polarised): from 16 s (2 steps) to 30 s (4 steps) on 16 vCPUs (AMD EPYC), summing to 2.3 min."]}}